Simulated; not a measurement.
{"formula": "LiCl", "space_group": "Fm-3m", "property": "an insulator's gap by GW with its levels iterated, and r²SCAN's screening held", "method": {"name": "evGW₀, starting from the crystal as relaxed in r²SCAN", "program": "VASP 6.6.1; our DFT code", "as_run": ["evGW₀, by VASP on top of our DFT code's G₀W₀, on the structure that r²SCAN relaxed in our DFT code, without spin–orbit coupling or phonons. The levels in G are iterated, while the orbitals and the screening stay r²SCAN's."], "by_quantity": ["band gap, least direct gap: evGW₀"], "in_general": "The quasiparticle levels are put back into the Green's function until they reproduce themselves, while the orbitals and the screening stay r²SCAN's. That suits s and p semiconductors, and fails where r²SCAN's bands are poor. Spin–orbit coupling and phonons are left out. On nine simple solids it missed measured gaps, with phonons' effect removed, by 0.1 eV on average and 0.4 at worst. Our DFT code calculates the first step and VASP the further cycles. Our own scripts extrapolate the first step in plane waves and k-points, add the cycles' change, and interpolate onto denser bands."}, "notes": ["evGW₀, by VASP on top of our DFT code's G₀W₀, on the structure that r²SCAN relaxed in our DFT code, without spin–orbit coupling or phonons. The levels in G are iterated, while the orbitals and the screening stay r²SCAN's.", "Convergence: the first step is our DFT code's, extrapolated in its k-mesh and basis. What the cycles add to it is VASP's, on 64 k-points with the screening cut off at 100 eV. The numerical error is about ±0.08 eV, its largest part from the first step's extrapolations."], "caution": "Some of these results are doubtful; see the notes after them.", "values": {"band_gap_by_evGW₀_in_eV": 9.86, "least_direct_gap_by_evGW₀_in_eV": 9.86}, "structure": {"cell": {"a": 5.113}, "sites": [["Li", "4a", 0, 0, 0], ["Cl", "4b", 0.5, 0.5, 0.5]], "relaxed_in": "r²SCAN", "starting_structure": "a measured one from the Crystallography Open Database"}, "notes_on_the_results": {"notes": ["Band gap by evGW₀: 9.86 eV, direct, at Γ. Other k-points, in another valley or along a flat band, lie so near an edge in energy that whether the gap is direct is too close to tell.", "Between the two edge states r²SCAN gives a gap of 7.29 eV, one step of GW from it gives 9.55 and evGW₀ gives 9.86.", "One step keeps only the share Z of the correction, 0.82 at the top and 0.86 at the bottom, and iterating the levels restores part of the rest."], "on_the_method": {"caveats": ["The numerical error is about ±0.08 eV, its largest part from the first step's extrapolations."], "uncertainty_of_the_calculation": {"band gap": "0.08 eV"}}}, "run_times": {"this_calculation": ["Our DFT code, G₀W₀@r²SCAN quasiparticle energies with their ground state, 6 runs (2 atoms): from 1 s (16 k-points, 81 bands, 100 eV screening cutoff) to 60 s (16 k-points, 1,120 bands, 600 eV screening cutoff) on 4 vCPUs (Intel Xeon), summing to 96 s.", "Our DFT code, r²SCAN single point with band energies (2 atoms, 7×7×7 k-mesh, bands at 5 k-points): 1 s on 4 vCPUs (Intel Xeon)."]}}